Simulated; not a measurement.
{"formula": "C10H12CuN4O6S2", "space_group": "P-1", "property": "orbital make-up of the electronic states", "method": {"name": "r²SCAN+rVV10, with Löwdin's projections of the states", "program": "our DFT code", "known_error": "In our tests on 61 crystals, our DFT code and VASP agreed within 0.05 eV on a centre and 1 point on a share nine times in ten, but another choice of orbitals often changes a share by 10 to 60% of itself, and typically moves a centre by 0.1 eV, or by 0.3 for an early metal's d and 0.7 for a metal's p."}, "notes": ["Our DFT code projects the states on free atoms' orbitals, made orthogonal by Löwdin's method, and our own script averages over energy, so counts and shares are approximate.", "A shell's centre is the mean energy of the middle 80% of its filled states, over all its element's atoms, and its marks are the means around their 10% and 90% points. Its count includes its share of the bonds, so a formally empty shell has one too.", "Energies are from the valence-band top, and states are counted down to −12 eV. A shell may have gaps between its marks, so its centre is a mean and needn't be a level. Weight in a distant band can pull a mark far out, and the centre too.", "The shares of the highest filled and the lowest empty state are means over any states that are degenerate with them. Those within 0.3 eV can differ, since a flatter band nearby can outweigh that state.", "The rest of the states lies in shells that aren't named, such as most elements' outer s, or in no orbital, as between the atoms. Most metals' empty p shells aren't projected on, so their neighbours' counts and shares take in part of that weight.", "The remaining notes are on the crystal's structure and ground state.", "r²SCAN binds monovalent Cu in oxides too weakly against divalent Cu and the metal, by about 0.1 eV for each Cu atom in our test against measurement. So it makes Cu₂O unstable against CuO and Cu, though the real one is stable.", "Without a U, the gap in r²SCAN+rVV10 of a compound with moments on an open d shell can be several times too narrow.", "r²SCAN+rVV10 can choose the wrong magnetic order, or give one to a crystal that really has none."], "caution": "Some of these results are doubtful; see the notes after them.", "values": {"filled_shells": {"Cu 3d": {"electrons_per_atom": 9.3, "centre_eV": -2.76, "lower_mark_eV": -5.0, "upper_mark_eV": -1.4}, "C 2p": {"electrons_per_atom": 2.4, "centre_eV": -6.27, "lower_mark_eV": -9.9, "upper_mark_eV": -2.1}, "O 2p": {"electrons_per_atom": 4.7, "centre_eV": -4.44, "lower_mark_eV": -8.5, "upper_mark_eV": -1.7}, "N 2p": {"electrons_per_atom": 3.9, "centre_eV": -5.93, "lower_mark_eV": -10.3, "upper_mark_eV": -1.4}, "H 1s": {"electrons_per_atom": 0.5, "centre_eV": -7.27, "lower_mark_eV": -10.1, "upper_mark_eV": -4.0}, "S 3p": {"electrons_per_atom": 3.8, "centre_eV": -4.25, "lower_mark_eV": -8.3, "upper_mark_eV": -1.6}}, "shares_within_0.3_eV_of_the_valence_band_top_percent": {"C 2p": 55, "N 2p": 24, "S 3p": 18, "Cu 3d": 1, "O 2p": 1, "the rest": 2}, "shares_within_0.3_eV_of_the_conduction_band_bottom_percent": {"Cu 3d": 58, "O 2p": 18, "N 2p": 11, "S 3p": 3, "C 2p": 2, "the rest": 8}, "shares_of_the_highest_filled_state_percent": {"C 2p": 59, "N 2p": 21, "S 3p": 16, "Cu 3d": 1, "O 2p": 1, "the rest": 2}, "shares_of_the_lowest_empty_state_percent": {"Cu 3d": 59, "O 2p": 17, "N 2p": 10, "S 3p": 3, "C 2p": 2, "the rest": 9}, "other_spins_edge_below_the_valence_band_top_eV": 0.01, "other_spins_edge_above_the_conduction_band_bottom_eV": 1.65, "top_and_bottom_have_opposite_spins": false}, "structure": {"cell": {"a": 9.374, "b": 9.613, "c": 9.717, "alpha": 68.07, "beta": 62.1, "gamma": 70.38}, "sites": [["Cu", "2i", 0.1916, 0.1588, 0.419], ["C", "2i", 0.1483, 0.8573, 0.679], ["C", "2i", 0.193, 0.7081, 0.4997], ["C", "2i", 0.2032, 0.8577, 0.4275], ["C", "2i", 0.2392, 0.9421, 0.2609], ["C", "2i", 0.2544, 0.2616, 0.6176], ["C", "2i", 0.2582, 0.1676, 0.0737], ["C", "2i", 0.284, 0.89, 0.1319], ["C", "2i", 0.3351, 0.4177, 0.2287], ["C", "2i", 0.4348, 0.2185, 0.5107], ["C", "2i", 0.4912, 0.301, 0.2315], ["O", "2i", 0.091, 0.6523, 0.055], ["O", "2i", 0.1462, 0.2138, 0.6125], ["O", "2i", 0.1987, 0.371, 0.3037], ["O", "2i", 0.2238, 0.3331, 0.715], ["O", "2i", 0.3471, 0.5512, 0.1486], ["O", "2i", 0.4641, 0.1764, 0.3726], ["N", "2i", 0.1178, 0.9068, 0.8023], ["N", "2i", 0.1767, 0.9425, 0.5286], ["N", "2i", 0.2275, 0.0983, 0.2283], ["N", "2i", 0.2544, 0.3169, 0.0038], ["H", "2i", 0.0163, 0.3477, 0.8537], ["H", "2i", 0.0985, 0.829, 0.9133], ["H", "2i", 0.1066, 0.0203, 0.7828], ["H", "2i", 0.1731, 0.6237, 0.1018], ["H", "2i", 0.2055, 0.6219, 0.4466], ["H", "2i", 0.1912, 0.3919, 0.0732], ["H", "2i", 0.2612, 0.3542, 0.889], ["H", "2i", 0.3047, 0.7733, 0.1297], ["H", "2i", 0.4167, 0.6419, 0.7851], ["H", "2i", 0.4618, 0.7466, 0.8712], ["H", "2i", 0.4863, 0.1176, 0.5864], ["H", "2i", 0.4978, 0.3108, 0.4769], ["S", "2i", 0.1532, 0.6667, 0.7019], ["S", "2i", 0.3092, 0.0396, 0.9612]], "relaxed_in": "r²SCAN+rVV10", "starting_structure": "a measured one from the Crystallography Open Database"}, "ground_state": {"method": "r²SCAN+rVV10", "program": "our DFT code", "energy_above_hull_meV_per_atom": 211, "magnetic_order": "ferromagnetic", "kind_of_order_is_decided_in_this_method": false}, "notes_on_the_results": {"notes": ["What a shell has below the lowest energy that is counted, as in the 2s bands of N, O and F, is left out, so its count can be short. That limit may run through a band here, so the marks and centres of N 2p and H 1s may depend on it.", "The remaining notes are on the crystal's structure and ground state.", "Its volume ends 6% smaller than in the measured structure from which it began. The calculation leaves out thermal and zero-point expansion.", "The magnetic order is undecided, since the lowest states are too close to rank with confidence."]}, "run_times": {"this_property": ["Our DFT code, r²SCAN+rVV10 single point with density of states (70 atoms, 3×3×3 k-mesh, 7×7×7 k-mesh for the density of states, spin-polarised): 5.8 min on 16 vCPUs (AMD EPYC)."]}}